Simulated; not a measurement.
{"formula": "NbBe2", "space_group": "Fd-3m", "property": "relaxed structure and formation energy", "method": {"name": "r²SCAN", "program": "dft", "known_error": "On alloys and other crystals with few anions or none in our tests, it missed measured formation enthalpies by 0.05 eV per atom and volumes by 1.5% on average. Its competing phases and elements may have used one too. Put on one zero, their energies agreed within 0.13 meV per atom in nine of ten, but about one magnetic run in fifty ended in another state."}, "notes": ["A learned potential took the relaxation's first steps, and DFT finished it. No distortion of lower symmetry was looked for, except any that an order of spins or orbitals brings, so the crystal may be unstable against one.", "The hull is built from a list of measured and predicted phases of these elements, in the same method. Most of those were relaxed by a learned potential and then loosely by DFT, which in a few left the potential's cell as it was.", "In our tests the cohesive energies of 22 transition metals missed by 0.4 eV per atom on average, and a compound carries its elements' errors in proportion.", "The states at the Fermi level are averaged over about 0.1 eV.", "The formation energy is relative to bcc Nb and hcp Be."], "caution": "Some of these results are doubtful; see the notes after them.", "structure": {"origin_choice": 2, "cell": {"a": 6.531}, "sites": [["Nb", "8a", 0.125, 0.125, 0.125], ["Be", "16d", 0.5, 0.5, 0.5]], "relaxed_in": "r²SCAN", "before_relaxation": {"source": "a calculated one from the Materials Project", "space_group": "Fd-3m", "origin_choice": 2, "cell": {"a": 6.549}, "sites": [["Nb", "8a", 0.125, 0.125, 0.125], ["Be", "16d", 0.5, 0.5, 0.5]]}}, "values": {"formation_energy_eV_per_atom": -0.214, "energy_above_hull_meV_per_atom": 20, "cohesive_energy_eV_per_atom": 4.89, "band_gap_eV": 0.0, "states_at_fermi_level_per_eV_per_atom": 0.46, "unenhanced_sommerfeld_coefficient_mJ_per_K2_per_mol_of_atoms": 1.09, "density_g_per_cm3": 5.29, "volume_Å3_per_atom": 11.61, "magnetic_order": "none", "dimensions_of_bonding": 3, "is_polar": false, "nearest_neighbours_Å": {"Be–Be": 2.31, "Nb–Be": 2.71}, "neighbours": {"Nb": "12 Be at 2.71 Å and 4 Nb at 2.83 Å", "Be": "6 Be at 2.31 Å and 6 Nb at 2.71 Å [icosahedron]"}, "lowest_mixture_of_other_formulas": [{"formula": "NbBe3", "space_group": "R-3m", "share_of_atoms": 0.762, "formation_energy_eV_per_atom": -0.26, "structure_is_from": "the Materials Project"}, {"formula": "Nb3Be2", "space_group": "P4/mbm", "share_of_atoms": 0.238, "formation_energy_eV_per_atom": -0.151, "structure_is_from": "the Materials Project"}], "energy_above_that_mixture_meV_per_atom": 20}, "measured": ["Measured: band gap 0 eV (cubic, a metal, no gap).", "Measured: density 5.279 g/cm³ (X-ray density).", "Measured: formation enthalpy -14.6 kcal/mol (298 K)."], "notes_on_the_results": {"notes": ["Another structure of this formula, one built by analogy with a form of VBe₂, in space group P6_3/mmc, lies 4 meV per atom below the crystal, which counts as a tie, and has nearly the same volume.", "The relaxed crystal is itself among the listed phases, one from the Materials Project, and the Materials Project or the COD lists a sample in its space group.", "No lower state came from starting with parallel or opposed spins. The first, coarse run had moments, which died in the relaxation."]}, "run_times": {"relaxation_and_ground_state": ["r²SCAN single point, 10 runs: from 5 s (6 atoms, 5×5×5 k-mesh, spin-polarised) to 12 s (12 atoms, 256 k-points, spin-polarised, light settings) on 4 vCPUs (AMD EPYC), summing to 75 s.", "r²SCAN relaxation, 2 runs (6 atoms, 8×8×8 k-mesh, spin-polarised, 4 steps): 8 to 10 s each on 4 vCPUs (AMD EPYC).", "r²SCAN single point with band energies (6 atoms, 9×9×9 k-mesh, bands at 108 k-points): 7 s on 4 vCPUs (AMD EPYC).", "Together these used 6.7 vCPU-minutes."]}}